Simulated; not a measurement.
{"formula": "C21H28N2O6", "space_group": "P1", "property": "effective masses", "method": {"name": "r²SCAN+rVV10 without spin–orbit coupling or phonons, as the bare bands' conductivity masses, averaged over each edge's carriers at 300 K", "program": "The DFT code and BoltzTraP2 26.3.1", "known_error": "We have no test on crystals of molecules or on bands as narrow as its electrons', whose masses depend strongly on the functional, and whose real carriers often hop as small polarons."}, "notes": ["A carrier's mass is the harmonic mean over directions.", "The distance to the next band is the least at one k-point, among the states within 0.1 eV of the edge.", "A density-of-states mass gives the effective density of states at 300 K, and can lie under the conductivity mass where a band isn't parabolic.", "Values are capped at 50 mₑ. A heavier mass is only rough, and the interpolation's noise can make it far too light.", "Coordinates of k are in the reciprocal axes of the conventional cell.", "The remaining notes are on the crystal's structure and ground state.", "In a crystal of molecules, the gap in r²SCAN+rVV10 was typically 35 to 45% narrower than by G₀W₀ in our tests."], "values": {"electron_mass_mₑ": 39, "electron_masses_by_direction_mₑ": {"at 8° from a": 18, "at 18° from c": 48, "at 2° from the normal to the ac plane": "over 50"}, "electron_density_of_states_mass_mₑ": 12, "effective_density_of_conduction_states_at_300_K_per_cm3": 1.1e+21, "conduction_bottom_at": "zone-boundary point k = (0, 0, 0.5)", "distance_to_the_next_conduction_band_eV": 1.05, "hole_mass_mₑ": 2.2, "hole_masses_by_direction_mₑ": {"along a": 0.74, "at 10° from c": "over 50", "normal to the ac plane": "over 50"}, "hole_density_of_states_mass_mₑ": 5.7, "effective_density_of_valence_states_at_300_K_per_cm3": 3.4e+20, "valence_top_at": "zone-boundary point k = (0.5, 0, 0.5)", "distance_to_the_next_valence_band_eV": 0.19}, "structure": {"cell": {"a": 4.659, "b": 9.206, "c": 12.488, "alpha": 70.47, "beta": 79.58, "gamma": 74.14}, "sites": [["C", "1a", 0, 0, 0], ["C", "1a", 0.013, 0.5875, 0.7993], ["C", "1a", 0.0076, 0.0421, 0.2799], ["C", "1a", 0.1101, 0.8121, 0.8493], ["C", "1a", 0.1246, 0.9867, 0.8028], ["C", "1a", 0.215, 0.0364, 0.8943], ["C", "1a", 0.2854, 0.4094, 0.4813], ["C", "1a", 0.3161, 0.5638, 0.4273], ["C", "1a", 0.4141, 0.4181, 0.1478], ["C", "1a", 0.453, 0.6321, 0.4814], ["C", "1a", 0.5135, 0.3899, 0.6346], ["C", "1a", 0.5601, 0.5439, 0.5874], ["C", "1a", 0.647, 0.4339, 0.054], ["C", "1a", 0.7075, 0.6112, 0.6464], ["C", "1a", 0.7973, 0.7882, 0.1482], ["C", "1a", 0.8126, 0.0145, 0.3932], ["C", "1a", 0.8505, 0.5271, 0.7403], ["C", "1a", 0.8944, 1.0019, 0.1902], ["C", "1a", 0.9284, 0.0623, 0.4798], ["C", "1a", 0.9976, 0.7622, 0.7643], ["C", "1a", 1.0033, 0.8241, 0.0386], ["H", "1a", 0.0236, 0.1659, 0.2469], ["H", "1a", 0.1339, 0.7944, 0.6825], ["H", "1a", 0.1576, -0.004, 0.4965], ["H", "1a", 0.1814, 0.3526, 0.4404], ["H", "1a", 0.2366, 0.9701, 0.2915], ["H", "1a", 0.2333, 0.7557, 0.0556], ["H", "1a", 0.2173, 0.2473, 0.9054], ["H", "1a", 0.2309, 0.6289, 0.3453], ["H", "1a", 0.3349, 0.7393, 0.8699], ["H", "1a", 0.3285, 0.1194, 0.6673], ["H", "1a", 0.4414, 0.9661, 0.9147], ["H", "1a", 0.4816, 0.7522, 0.4415], ["H", "1a", 0.5488, 0.4556, 0.9753], ["H", "1a", 0.5792, 0.3179, 0.7185], ["H", "1a", 0.5651, 0.8515, 0.1324], ["H", "1a", 0.5822, 0.0821, 0.379], ["H", "1a", 0.7451, 0.5327, 0.0454], ["H", "1a", 0.7, 0.7372, 0.6094], ["H", "1a", 0.6636, 0.0696, 0.1721], ["H", "1a", 0.7885, 0.0427, 0.5609], ["H", "1a", 0.826, 0.3264, 0.0674], ["H", "1a", 0.7689, 0.8309, 0.7482], ["H", "1a", 0.7705, 0.069, 0.9814], ["H", "1a", 0.811, 0.6615, 0.1863], ["H", "1a", 0.8064, 0.8892, 0.4262], ["H", "1a", 0.8694, 0.4006, 0.7751], ["H", "1a", 0.9299, 0.188, 0.4478], ["H", "1a", 0.8989, 0.0583, 0.7813], ["O", "1a", 0.0877, 0.0404, 0.0879], ["O", "1a", 0.1634, 0.4941, 0.8765], ["O", "1a", 0.2132, 0.1989, 0.8479], ["O", "1a", 0.3323, 0.0057, 0.7046], ["O", "1a", 0.9077, 0.786, 0.9519], ["O", "1a", 0.8976, 0.8389, 0.2287], ["N", "1a", 0.2234, 0.4066, 0.2214], ["N", "1a", 0.3787, 0.324, 0.584]], "relaxed_in": "r²SCAN+rVV10", "starting_structure": "a measured one from the Crystallography Open Database"}, "ground_state": {"method": "r²SCAN+rVV10", "program": "dft", "energy_above_hull_meV_per_atom": 205, "magnetic_order": "none"}, "notes_on_the_results": {"notes": ["Electrons, whose edge lies at the zone-boundary point k = (0, 0, 0.5): 18.4 mₑ at 8° from a, 48.0 at 18° from c and 410 at 2° from the normal to the ac plane, with a harmonic mean of 38.7. Their density-of-states mass, with all bands and valleys, is 12.1 mₑ. At the edge's own wavevector, the next band lies 1.08 eV higher. Among the states within 0.1 eV of the edge, that vertical distance falls to about 1.05 eV.", "Holes, whose edge lies at the zone-boundary point k = (0.5, 0, 0.5): 0.74 mₑ along a, 490 at 10° from c and 2500 normal to the ac plane, with a harmonic mean of 2.23. Their density-of-states mass, with all bands and valleys, is 5.71 mₑ. At the edge's own wavevector, the next band lies 0.31 eV lower. Among the states within 0.1 eV of the edge, that vertical distance falls to about 0.19 eV.", "The remaining notes are on the crystal's structure and ground state.", "Its volume ends 7% smaller than in the measured structure from which it began. The calculation leaves out thermal and zero-point expansion."]}, "run_times": {"this_property": ["r²SCAN+rVV10 single point with band energies, 6 runs (57 atoms, 24 k-points): from 11 s (bands at 1 k-point) to 1.9 min (bands at 320 k-points) on 16 vCPUs, summing to 6.1 min.", "BoltzTraP2, band interpolation and Boltzmann transport (57 atoms, 4 bands, 578 irreducible k-points): 5 s on 4 vCPUs (Intel Xeon).", "Together these used 97 vCPU-minutes."]}}